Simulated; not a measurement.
{"compound": "PbZn(hfac)4", "formula": "C20H4F24O8PbZn", "g_per_mol": 1100.8, "ligands_with_charges_guessed_from_their_bond_lengths": {"hfac": "FC(F)(F)C(=O)C=C([O-])C(F)(F)F, bound 3 by 2 O, 1 by 2 O to 2 metal atoms"}, "crystal": "The start is a measured structure (at 100 K, Anantharamulu Navulla et al., 2011, doi:10.1021/ja109128r; COD 4105536). Some of its sites were disordered, and only one of each was kept. As it's used here, it's in P2_1/c and is made of molecules, with 8 C20H4F24O8PbZn in a primitive cell.", "method": "Plane-wave PAW DFT in VASP 6.6.1, at 520 eV, without spin–orbit coupling. rev-vdW-DF2 relaxed the crystal, with its cell and in its starting symmetry unless a mode at Γ proved clearly unstable, and the free molecule. r²SCAN-D4, r²SCAN+rVV10 and, in all but the dearest crystals, PBE0-D4 are single points on those structures. The compound is taken to stay this crystal and to evaporate whole: melting, other crystal forms, the loss of a ligand and decomposition weren't calculated, so a value doesn't show that it can be sublimed. Each molecule is in a cube that keeps it over 9 Å from its images, with a dipole correction. The crystal's k-mesh is 1×1×1 for its energies, in a primitive cell of 14.6×18.1×23.6 Å, and repeats over at least 10.5 Å for its relaxation. This crystal has no PBE0-D4, as it would probably have taken over 10 hours on the one machine of 32 CPUs that a run has. No larger or smaller molecule was tried in the vapour. Its vibrations weren't calculated, so it has no vapour pressure, and the crystal's stability is untested.", "known_errors": ["In a check against measurements, rev-vdW-DF2 met our marks for enthalpies and temperatures, but missed our mark for changes between like compounds. They're mostly halides, carbonyls, cyclopentadienyls and β-diketonates, with no amide or alkoxide. Some vibrations, single points and gases' shapes were redone after its first scores.", "On 69 measured crystals the enthalpy's mean error was 13% in rev-vdW-DF2, 13% in r²SCAN-D4, 19% in r²SCAN+rVV10 and 11% in PBE0-D4, with biases of +8%, +3%, +17% and +3%. Part of that is the measurements', as two of one compound differ by 13% on average, in the 39 that have several. In rev-vdW-DF2 the change between 92 like pairs was off by 14 kJ/mol (81% of its mean size), with the right sign in 40 of the 53 changes of 10 kJ/mol or more.", "On 29, the kelvins at which a measured pressure is reached were off by 8%, 12%, 8% and 12%, in that order of methods, and the pressures by a mean 1.0, 1.6, 1.0 and 1.7 powers of ten. For the 16 metal-organics, hypothetical packings included, log10 of the calculated pressure over the measured one averaged +1.2, +1.9, +0.1 and +2.4, and 9 M(acac)3's entropies of sublimation were 12 to 20% too high, which r²SCAN+rVV10's high enthalpies offset.", "Hypothetical packings were off by 24% in 25 enthalpies and 15% in 6 temperatures, in rev-vdW-DF2. The worst temperature, ZrBr4's, was off by -44%.", "A second DFT program, our DFT code, repeated 44 early crystals' static energies on the same structures. It differed by a mean 1.5% in r²SCAN+rVV10, but was always lower in rev-vdW-DF2: by 4 to 7% for compounds with carbon, and by up to 18% for halides.", "In small crystals, 680 eV (six tested) or finer grids (five) moved the static energies by 0.6% at most. Another 3 Å on the least vacuum and the mesh's least repeat (eleven) moved them by up to 0.3%, or 2% in SbI3. A larger cell for the vibrations moved six crystals' entropies by up to 1.6%, and their lowest optical modes by up to 7%, but in 39 whose first cell had forces of over 0.04 eV/Å it moved the entropy by up to 6%, and in 17 of those a low mode by 10 to 58%. ", "For a random 30 early molecules of over 35 atoms, a longer search of the gas's shapes, from another seed, gained at most 0.6 kJ/mol (0.3% of the static energy). "], "spin": {"net_unpaired_electrons": "0", "about": "No other spin of the crystal's own molecule was calculated."}, "sublimation": [{"change": "PbZn(hfac)4, crystal → PbZn(hfac)4, gas", "static_energy_kJ_per_mol": {"rev-vdW-DF2": 173.3, "r²SCAN-D4": 178.5, "r²SCAN+rVV10": 217.6, "range": "44.3 kJ/mol, 23% of their mean size"}, "enthalpy_at_298_K_kJ_per_mol_guessed_as_2RT_less": {"rev-vdW-DF2": 168.3, "r²SCAN-D4": 173.6, "r²SCAN+rVV10": 212.7, "range": "44.4 kJ/mol, 24% of their mean size"}}], "parts_of_the_first_static_energy_kJ_per_mol": {"parting_the_rigid_molecules_in_rev-vdW-DF2": 199.5, "their_relaxing_in_the_gas_in_rev-vdW-DF2": -26.2, "the_D4_term_of_r²SCAN-D4": 101.4}, "in_rev-vdW-DF2": {"mean_bonds_Å": {"measured": {"Pb–O": 2.381, "Zn–O": 2.033}, "relaxed_crystal": {"Pb–O": 2.415, "Zn–O": 2.043}, "gas": {"Pb–O": 2.378, "Zn–O": 2.043}}, "crystal": {"density_g_per_cm3": 2.464, "short_contacts_between_molecules_Å": {"O···C": 2.85, "F···C": 2.97, "F···H": 2.48, "Pb···O": 2.94}, "space_group": "P2_1/c", "hall_symbol": "-P 2ybc", "cell_Å_and_degrees": [18.086, 14.578, 23.63, 90.0, 107.733, 90.0], "fractional_sites": "Pb 0.2634 0.2645 0.5338; Pb 0.2405 0.7620 0.4649; Zn 0.2372 0.0199 0.5171; Zn 0.2202 0.5196 0.4830; F 0.4513 0.5402 0.5980; F 0.4707 0.5196 0.6934; F 0.3557 0.5615 0.6360; F 0.4491 0.2182 0.7675; F 0.5274 0.1742 0.7175; F 0.4185 0.0995 0.7075; F 0.2956 0.3132 0.7627; F 0.2249 0.4204 0.7059; F 0.1684 0.3129 0.7429; F 0.1581 0.0065 0.6934; F 0.1394 0.9642 0.6010; F 0.2568 0.9588 0.6650; F 0.4301 0.2264 0.5189; F 0.5165 0.1583 0.5935; F 0.5004 0.1127 0.5022; F 0.4119 0.8447 0.6737; F 0.4947 0.8299 0.6228; F 0.3824 0.7586 0.5934; F 0.0678 0.2511 0.4119; F 0.1219 0.2012 0.3462; F 0.0027 0.1601 0.3394; F 0.0635 0.7822 0.4690; F 0.9862 0.8875 0.4861; F 0.9773 0.8500 0.3942; F 0.3784 0.0369 0.4099; F 0.2586 0.0541 0.3515; F 0.3505 0.0074 0.3148; F 0.3229 0.7115 0.2489; F 0.3064 0.5934 0.3013; F 0.2052 0.6725 0.2489; F 0.0544 0.9216 0.2996; F 0.0750 0.8217 0.2365; F 0.9690 0.8129 0.2635; F 0.0010 0.5065 0.3121; F 0.1214 0.4667 0.3207; F 0.0766 0.4552 0.3972; F 0.4149 0.7186 0.4775; F 0.4438 0.6449 0.4056; F 0.4972 0.6037 0.4984; F 0.3780 0.3262 0.3652; F 0.3004 0.2539 0.4059; F 0.2514 0.3394 0.3265; F 0.2159 0.7570 0.6122; F 0.0990 0.7183 0.6131; F 0.2015 0.6599 0.6794; F 0.0663 0.3605 0.6156; F 0.0817 0.2920 0.5370; F 0.9944 0.4006 0.5263; O 0.3456 0.3962 0.5731; O 0.3653 0.2063 0.6172; O 0.2304 0.3106 0.6207; O 0.2166 0.1133 0.5792; O 0.3306 0.0951 0.5154; O 0.3064 0.9152 0.5580; O 0.1765 0.1084 0.4525; O 0.1557 0.9235 0.4862; O 0.2931 0.8922 0.4259; O 0.2723 0.7011 0.3803; O 0.1362 0.8095 0.3790; O 0.1549 0.6131 0.4194; O 0.3182 0.5896 0.4847; O 0.2527 0.4133 0.4410; O 0.2106 0.6153 0.5440; O 0.1626 0.4284 0.5169; C 0.4232 0.3421 0.6698; C 0.2096 0.1747 0.6722; C 0.4278 0.9949 0.5771; C 0.0615 0.0172 0.4160; C 0.3926 0.4071 0.6251; C 0.4085 0.2478 0.6622; C 0.2219 0.2688 0.6650; C 0.2063 0.1062 0.6305; C 0.4002 0.0742 0.5443; C 0.3798 0.9218 0.5808; C 0.1078 0.0950 0.4187; C 0.0881 0.9395 0.4505; C 0.4183 0.5078 0.6389; C 0.4512 0.1840 0.7144; C 0.2270 0.3302 0.7197; C 0.1898 0.0082 0.6482; C 0.4622 0.1440 0.5399; C 0.4183 0.8376 0.6179; C 0.0741 0.1773 0.3781; C 0.0285 0.8636 0.4493; C 0.2994 0.8358 0.3312; C 0.0732 0.6747 0.3270; C 0.3619 0.4867 0.4220; C 0.1297 0.5272 0.5872; C 0.3037 0.9012 0.3755; C 0.2850 0.7425 0.3370; C 0.0902 0.7687 0.3353; C 0.1043 0.6057 0.3682; C 0.3634 0.5665 0.4551; C 0.3076 0.4170 0.4176; C 0.1724 0.6045 0.5803; C 0.1263 0.4475 0.5540; C 0.3232 0.0006 0.3623; C 0.2810 0.6795 0.2835; C 0.0464 0.8324 0.2832; C 0.0751 0.5077 0.3492; C 0.4302 0.6344 0.4588; C 0.3105 0.3332 0.3785; C 0.1724 0.6867 0.6216; C 0.0676 0.3738 0.5588; H 0.4623 0.3656 0.7121; H 0.2002 0.1541 0.7138; H 0.4899 0.9885 0.5989; H 0.0023 0.0178 0.3862; H 0.3106 0.8582 0.2906; H 0.0300 0.6545 0.2856; H 0.4054 0.4782 0.3992; H 0.0969 0.5304 0.6190"}, "gas": {"PbZn(hfac)4": {"search": "The learned potential OrbMol-v2 relaxed 40 shaken starts, with any groups turned, and no other isomer tried. DFT relaxed the shape that it has in the crystal's start, and the potential's lowest. The first ended lower, by 0.7 kJ/mol.", "ligand_atoms_at_bonding_distance": "Pb has 3 O; Zn has 5 O", "dipole_D": 2.04, "structure_Å": "Pb 1.666 0.359 -0.072; Zn -0.927 -1.962 -0.766; F 4.757 3.162 2.890; F 3.238 4.627 3.493; F 3.945 4.574 1.414; F -1.039 3.146 4.157; F -1.543 1.052 3.733; F -2.064 2.622 2.286; F 0.542 5.025 -0.037; F 0.726 4.896 -2.225; F -1.249 5.159 -1.304; F -4.036 1.571 -1.290; F -3.370 -0.495 -1.614; F -3.483 0.319 0.428; F 2.152 -0.992 2.606; F 0.691 -1.087 4.243; F 1.623 -2.929 3.492; F -4.718 -2.186 1.853; F -3.715 -2.748 3.723; F -3.960 -4.233 2.122; F 2.546 -0.364 -3.344; F 3.311 -2.407 -3.075; F 2.403 -1.819 -4.987; F -2.652 -4.896 -4.048; F -3.385 -2.891 -4.574; F -1.745 -3.798 -5.720; O 2.938 1.935 1.226; O 0.175 1.013 1.622; O 0.969 2.426 -1.023; O -0.834 0.118 -0.901; O 0.360 -1.836 0.865; O -2.381 -2.533 0.467; O 0.845 -1.893 -1.818; O -1.757 -2.929 -2.300; C 1.279 2.872 2.696; C -1.441 2.433 -1.013; C -1.274 -2.230 2.578; C -0.009 -2.651 -3.927; C 2.544 2.771 2.087; C 0.226 1.997 2.432; C -0.155 3.000 -1.066; C -1.696 1.067 -0.941; C -0.010 -1.918 2.087; C -2.357 -2.522 1.733; C 0.946 -2.103 -3.071; C -1.281 -3.035 -3.470; C 3.629 3.799 2.486; C -1.111 2.213 3.174; C -0.045 4.541 -1.168; C -3.170 0.622 -0.863; C 1.117 -1.720 3.124; C -3.706 -2.920 2.373; C 2.313 -1.681 -3.643; C -2.273 -3.664 -4.473; H 1.120 3.662 3.424; H -2.295 3.105 -1.046; H -1.428 -2.254 3.654; H 0.237 -2.787 -4.976"}}}, "doubts": ["Some of these results are doubtful; see the notes after them."], "notes_on_the_results": {"doubts": ["The crystal wasn't fully relaxed, and has a force of 0.02 eV/Å."]}, "run_times": ["r²SCAN single point on a molecule, to choose its spin, in VASP (58 atoms): 189 s on 16 vCPUs (AMD EPYC).", "rev-vdW-DF2 relaxation of a crystal and its cell in VASP, 6 runs (464 atoms): 12,900 to 18,346 s each on 32 vCPUs (AMD EPYC, Intel Xeon).", "single points on a crystal, up to r²SCAN+rVV10, in VASP (464 atoms): 6,074 s on 32 vCPUs (Intel Xeon).", "rev-vdW-DF2 single point on a molecule in its crystal's shape, in VASP, 2 runs (58 atoms): 388 to 488 s each on 16 vCPUs (AMD EPYC, Intel Xeon).", "a search of a molecule's shapes, with the learned potential OrbMol-v2 (58 atoms): 391 s on 8 vCPUs (AMD EPYC).", "rev-vdW-DF2 relaxation of a molecule in VASP, 2 runs (58 atoms): 3,971 to 4,116 s each on 16 vCPUs (AMD EPYC).", "single points on a molecule, up to r²SCAN+rVV10, in VASP (58 atoms): 1,456 s on 16 vCPUs (AMD EPYC).", "single points on a molecule, up to PBE0, in VASP (58 atoms): 1,965 s on 16 vCPUs (AMD EPYC)."]}